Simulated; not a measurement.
{"formula": "TiV2B6", "space_group": "P6/mmm", "property": "optical response and colour of a metal", "method": {"name": "r²SCAN", "program": "dft", "known_error": "In our tests on 21 metals, its reflectance near 633 nm missed the measured one by 4 percentage points in the median, but by 19 to 28 in copper, TiN and AuAl₂, and in an earlier test by 38 in VN."}, "notes": ["The spectrum is that of independent particles, without local fields or spin–orbit coupling. The free electrons' damping isn't calculated, but taken as 0.1 eV. The transitions between bands are smeared by 0.1 eV, and their lifetimes, which would smooth peaks and dips, are left out.", "A reflectance is a flat surface's at normal incidence, and the colour is that of its mirror reflection in daylight. They and ε are means over polarisations. The film is free-standing and has that mean ε, and the sunlight is AM1.5G. The sphere is far smaller than the wavelength, and a value for a range is a mean over photon energy.", "The lowest plasmon is taken as the first energy at which ε₁ rises through zero with an ε₂ under 2, or under 5 if that zero is sharp. The strongest peak of energy loss can lie far higher. Over 8 eV ε₁ often grazes zero, so the plasmon can be many eV wide, and another zero could have counted. Its energy hasn't been tested against measurement."], "structure": {"cell": {"a": 5.194, "c": 3.079}, "sites": [["Ti", "1a", 0, 0, 0], ["V", "2c", "1/3", "2/3", 0], ["B", "6k", 0.335, 0, 0.5]], "relaxed_in": "r²SCAN", "starting_structure": "a calculated one from the Alexandria database"}, "values": {"unscreened_plasma_energy_of_free_electrons_eV": 5.42, "least_unscreened_plasma_energy_over_polarisations_eV": 5.19, "polarisation_of_plasmon_and_onset": "along c", "lowest_plasmon_eV": 11.55, "interband_onset_eV": null, "reflectance_percent": {"450 nm": 51, "550 nm": 52, "633 nm": 52, "650 nm": 52}, "permittivity_at_633_nm": {"ε1": 0.35, "ε2": 18}, "interband_ε2": {"0.5 eV": 46, "0.75 eV": 36, "1 eV": 38, "1.25 eV": 30, "1.5 eV": 21, "2 eV": 18, "3 eV": 15, "5 eV": 9.1}, "colour_CIELAB": {"L*": 77, "a*": 1, "b*": 0, "C*": 1}, "sunlight_absorbed_by_an_opaque_piece_percent": 40, "daylight_through_a_10_nm_film_percent": 24, "width_of_hyperbolic_range_eV": 0.0, "absorption_of_a_small_sphere_in_water_um2_per_um3": {"400 to 700 nm": 15, "700 to 1350 nm": 5.8}, "mean_interband_ε2_from_800_to_2500_nm": 33}, "ground_state": {"method": "r²SCAN", "program": "dft", "energy_above_hull_meV_per_atom": 6, "magnetic_order": "none"}, "notes_on_the_results": {"notes": ["The free electrons' plasma energy is 5.42 eV (5.2 across c and 5.8 along c). The plasmon is given for light polarised along c, where the crystal conducts best. That polarisation's ε₁ first rises through zero at 0.87 eV, but with an ε₂ of 29 that is too damped to count as a plasmon. The lowest zero that is sharp, or has little loss, is the plasmon at 11.55 eV.", "For light polarised along c, the ε₂ of the transitions between bands is already over 1 at 0.3 eV, the lowest energy that is looked at, so no onset is given. A clear window, in which it stays under 1 just above the plasmon, is looked for only where the plasmon lies under 5 eV.", "At 633 nm, by axis, ε is 3.0 + 17i across c and −4.9 + 21i along c. Depending on the polarisation, it reflects 48% across c and 59% along c, a contrast of 11 points.", "The absorption of a small sphere of it in water has no strong, clear peak between 0.5 and 5 eV, but rises to 50 μm² per μm³ by 5 eV. The sphere's plasmon needs ε₁ near −3.5 and a small ε₂.", "From 4.78 eV to 7.50 eV, ε₁ is negative for one polarisation and positive for another, and that is the widest of several such stretches. But to count as hyperbolic it has to be larger in size than ε₂ in both, and no such range is 0.05 eV wide. Within that stretch it comes nearest at 5.28 eV, where ε is 1.6 + 6.9i across c and −2.1 + 9.3i along c."]}, "run_times": {"this_property": ["r²SCAN single point with independent-particle optics (9 atoms, 1,134 k-points, 42 empty bands, k·p interpolation between the k-points): 5.0 min on 4 vCPUs (AMD EPYC)."]}}